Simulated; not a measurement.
{"formula": "Mn5GaSe8", "space_group": "F-43m", "property": "magnetocrystalline anisotropy and orbital moments", "method": {"name": "r²SCAN with spin–orbit coupling, by second variation with a local stand-in for r²SCAN's exchange–correlation kernel in the spins' response", "program": "dft", "known_error": "We haven't tested its orbital moments against measurements."}, "notes": ["Orbital moments are means over a site's atoms, within atomic spheres, in second variation, and positive where parallel to the atom's spin.", "The finest k-mesh has 125 points, with 171 empty bands and a smearing of 0.1 eV.", "The remaining notes are on the crystal's structure and ground state.", "Without a U, r²SCAN can turn an insulating sulfide or selenide with moments into a metal, as r²SCAN did GaV₄S₈ in our tests, though most such metals had no gap in HSE06 either.", "r²SCAN can give a metal moments that are too large, or that the real one lacks, and can choose the wrong order.", "r²SCAN's large moments on Mn made several metals' volumes over 5% too large in our tests."], "caution": "The crystal's structure or ground state is in some doubt; see the notes after the results.", "structure": {"cell": {"a": 10.745}, "sites": [["Mn", "4a", 0, 0, 0], ["Mn", "16e", 0.6279, 0.6279, 0.6279], ["Ga", "4c", 0.25, 0.25, 0.25], ["Se", "16e", 0.3824, 0.3824, 0.3824], ["Se", "16e", 0.8667, 0.8667, 0.8667]], "relaxed_in": "r²SCAN", "starting_structure": "a calculated one from the Alexandria database"}, "values": {"anisotropy_constant_MJ_per_m3": null, "spin_magnetisation_T": 0.45, "orbital_moments_μB": {"spins along a": {"Mn1": 0.01, "Mn2": 0.014, "Se1": 0.007, "Se2": 0.006}}}, "ground_state": {"method": "r²SCAN", "program": "dft", "energy_above_hull_meV_per_atom": 32, "magnetic_order": "ferrimagnetic"}, "notes_on_the_results": {"notes": ["In the calculated order, spins are parallel out to 3.89 Å, and opposed in all of the Mn1–Mn2 pairs at 4.45 Å. An element's sites are numbered as they come in the structure. The real crystal's pattern can be another.", "Spin–orbit coupling is added to the collinear state by second variation. In r²SCAN the spin moments within atomic spheres are Mn1 −4.10, Mn2 4.02, Ga 0.06, Se1 −0.07, Se2 −0.06 μB.", "The crystal and its order are cubic, so to second order in the coupling no direction is favoured. The fourth-order constant that is left isn't calculated. In a metal it is usually some hundredths of a MJ/m³, but can be much more where an atom has a large orbital moment.", "The remaining notes are on the crystal's structure and ground state.", "The Mn ions lie on a symmetry axis and, by a rough count from the net moment, may have their d level partly filled, and no run started from a Jahn–Teller distortion that alternates from ion to ion. So r²SCAN could have missed a gap that needs such a distortion, or an order of the orbitals or charges."]}, "run_times": {"this_property": ["r²SCAN single point with force-theorem magnetic anisotropy (14 atoms, 5×5×5 k-mesh, spin-polarised): 2.3 min on 4 vCPUs (AMD EPYC)."]}}